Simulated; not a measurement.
{"material": "amorphous SiO₂/largely crystalline HfO₂ with an oxide layer of 50% In and 50% Na", "family": "dipole layers between amorphous silica and largely crystalline hafnia", "design": {"dopant": "Na", "codopant": "In", "share": 50}, "added_cations_1e14_per_cm2": {"In": 3.63, "Na": 3.63}, "method": "Learned potentials made this structure. NEP89 quenched the two films, and PET-MAD relaxed them, and then, with every mass set to 25 u, melted the middle of the stack at 5000 K, held it at 3200 K for 4.5 ps, cooled it to 1400 K in 9 ps and then to 100 K, and relaxed it. r²SCAN at 500 eV (PAW, Γ point, dipole correction) then relaxed it for up to 12 steps, towards 0.12 eV/Å. Atoms tagged 0 stayed where the potentials put them, and those tagged 2 moved as one body. The undoped stacks' and crystalline oxides' values were calculated beforehand in the DFT code, with the same PAW files. A threshold shift is the vacuum step of a blank, which is the same stack with a layer of HfO₂, less this stack's.", "check_against_measurements": "This method missed its check: for six elements, differences between mean shifts were 0.32 V off, where 0.25 was allowed and predicting no change gives 0.44. That supports a large change's direction, and not its size. The other quantities are unchecked. No measured shift was compared for In. No measured shift was compared for Na.", "limits": "There is no silicon channel, gate metal or fixed charge, and the layer was put at the interface by hand. The potentials have no explicit long-range electrostatics. PET-MAD's energies favour large dipoles more than r²SCAN's do, so it probably exaggerates differences between layers. The slab's free faces can set its gap. The melt's height is fixed by an assumed volume for each oxide, which the added thickness mostly repeats.", "note": "This is one small glass. Its step scatters from glass to glass by 0.6 to 1.2 V, depending on the layer, so only the mean of many is a prediction. A state's shares are as the DFT code divides it among the atoms, and another division would give other shares.", "zero_of_the_shifts": "The blank only adds HfO₂ to HfO₂, which should shift nothing, yet its vacuum step lies 0.26 ± 0.05 V from that of the stack with no layer, for an unknown cause. So the zero of these shifts is unsure by about that much, and those from the blank were mostly more negative than the measured ones.", "threshold_shift_of_all_cells_V": {"mean": -0.918, "standard_error": 0.085, "cells": 128, "mean_from_the_stack_with_no_layer": -0.653}, "r2SCAN": {"vacuum_step_hafnia_less_silica_eV": -0.55, "slab_gap_eV": 3.339, "highest_filled_state_shares": {"O": 0.95, "Si": 0.0, "Hf": 0.03, "Na": 0.01, "In": 0.02}, "lowest_empty_state_shares": {"O": 0.5, "Si": 0.0, "Hf": 0.18, "Na": 0.0, "In": 0.31}, "threshold_shift_V": -0.198, "largest_force_left_eV_per_angstrom": 0.048, "dopants": {"In": {"effective_coordination_number": 4.31, "oxygen_bond_angstrom": 2.091, "share_of_its_oxygens_on_Si": 0.29, "share_of_its_oxygens_on_Hf": 0.71}, "Na": {"effective_coordination_number": 4.4, "oxygen_bond_angstrom": 2.419, "share_of_its_oxygens_on_Si": 0.62, "share_of_its_oxygens_on_Hf": 0.38}}, "Si_O_Si_bridges": 45, "oxygens_on_one_Si": 6, "O_O_bonds": 0}, "structure_from_the_learned_potentials": {"cell_angstrom": [10.5, 10.5, 28.0], "elements": "O Si Si O Si Si O O O O O O O O Si Si O Si O O Si O Si O O O O O O O O O Si Si Si Si O Si O O O O O O O O O Si Si Si O O Si O Si Si Si O O Si O Si O O O O O O O O Si O O O O Hf O Hf Hf O O Hf O O Hf O O O O O O O O O Hf O O O O Hf Hf O Hf Hf Hf O O Hf O Hf O O Hf Hf Hf O Hf O Hf Hf O Hf O O O O O O O O O O O O Hf O O Hf O O Hf Hf O O Na O In In In O In Na O O Na Na O O O O", "tags": "0011110101001001111010101000011110000011100111111000010001011110000010012121122121112112222211121212122112222122222112121111111221211112222112121111111111111111", "positions_angstrom": [[3.792, 8.636, 7.392], [7.759, 6.128, 5.659], [9.868, 1.215, 9.268], [5.386, 9.446, 11.755], [0.141, 8.685, 8.702], [1.369, 8.742, 11.419], [2.529, 9.743, 5.463], [3.934, 5.11, 9.572], [0.84, 8.974, 7.266], [9.663, 7.379, 8.645], [9.82, 1.981, 7.794], [0.315, 0.647, 5.774], [1.246, 8.392, 9.818], [5.934, 2.507, 5.368], [5.158, 8.145, 8.133], [5.508, 0.188, 12.787], [7.65, 3.274, 11.385], [3.252, 0.934, 8.836], [4.641, 3.433, 11.461], [5.305, 6.587, 7.751], [0.61, 2.846, 11.571], [7.894, 6.068, 7.27], [4.725, 5.006, 11.047], [7.062, 10.428, 5.323], [6.66, 3.36, 8.991], [6.581, 5.103, 5.211], [7.075, 1.338, 7.521], [5.059, 8.904, 5.085], [7.426, 7.683, 5.25], [4.993, 8.114, 9.714], [4.204, 1.077, 12.381], [6.11, 1.254, 10.173], [7.344, 4.277, 10.131], [0.003, 4.905, 5.798], [1.467, 10.311, 6.548], [2.9, 5.617, 5.592], [6.392, 8.9, 7.391], [5.436, 4.038, 5.676], [2.469, 5.872, 14.757], [2.997, 8.398, 11.654], [8.584, 1.205, 10.235], [0.161, 3.307, 5.644], [8.515, 2.015, 5.472], [6.282, 5.368, 10.681], [1.123, 10.28, 11.763], [0.469, 2.076, 10.088], [3.073, 2.124, 9.925], [7.371, 1.664, 11.163], [6.07, 1.861, 8.669], [7.073, 1.446, 5.902], [10.377, 5.223, 7.397], [4.625, 1.343, 8.1], [3.629, 8.592, 5.756], [8.67, 4.999, 9.517], [6.535, 8.962, 5.752], [9.963, 1.967, 6.174], [4.356, 5.309, 8.016], [2.138, 2.496, 12.253], [9.2, 5.596, 5.077], [3.55, 2.251, 11.498], [3.482, 10.143, 9.769], [4.184, 9.054, 10.76], [9.981, 10.125, 9.013], [1.372, 5.433, 5.124], [4.016, 4.548, 5.005], [2.956, 5.472, 7.217], [5.168, 4.098, 7.291], [2.117, 0.875, 7.621], [10.21, 2.22, 12.745], [3.246, 7.139, 5.184], [9.157, 5.873, 8.25], [5.377, 10.123, 14.282], [4.314, 7.446, 22.995], [4.12, 5.788, 12.282], [0.816, 10.26, 22.95], [6.106, 10.044, 18.654], [4.402, 9.086, 19.327], [0.816, 3.64, 21.46], [4.316, 8.892, 21.473], [7.522, 3.852, 19.394], [6.068, 5.055, 20.979], [2.762, 7.95, 18.65], [10.032, 6.007, 17.579], [7.408, 1.109, 18.838], [4.315, 3.64, 21.462], [5.256, 1.381, 17.391], [2.622, 9.05, 17.081], [6.068, 10.305, 20.989], [0.815, 5.006, 22.935], [7.814, 10.26, 22.95], [7.818, 5.007, 22.935], [2.566, 5.054, 20.979], [7.935, 6.354, 18.929], [10.181, 6.186, 14.671], [6.912, 2.682, 17.562], [7.813, 2.202, 22.991], [6.934, 0.966, 12.548], [7.813, 7.447, 22.994], [6.106, 4.478, 17.251], [6.065, 6.302, 22.565], [9.418, 7.836, 18.49], [4.314, 2.2, 22.993], [0.816, 8.894, 21.476], [0.95, 5.493, 15.953], [0.97, 9.923, 16.358], [2.566, 2.526, 21.178], [9.566, 7.779, 21.184], [7.816, 8.893, 21.474], [9.564, 10.306, 20.994], [6.022, 5.458, 18.943], [6.065, 7.779, 21.182], [2.565, 10.306, 20.991], [9.565, 6.301, 22.565], [9.564, 1.059, 22.574], [2.565, 6.302, 22.565], [0.769, 8.381, 19.316], [9.393, 4.69, 18.889], [0.816, 2.202, 22.99], [9.785, 2.157, 16.154], [6.065, 1.055, 22.572], [8.048, 8.48, 14.193], [6.397, 8.596, 15.114], [2.058, 6.27, 17.672], [6.418, 9.027, 17.033], [0.828, 4.039, 19.366], [10.137, 0.545, 15.099], [2.31, 1.021, 15.417], [9.565, 2.527, 21.18], [4.32, 10.258, 22.947], [0.439, 7.695, 12.19], [4.317, 5.006, 22.936], [0.286, 3.682, 15.519], [9.2, 2.896, 17.998], [2.726, 3.557, 17.154], [3.734, 2.19, 16.184], [9.566, 5.054, 20.978], [6.064, 2.527, 21.179], [7.814, 3.641, 21.461], [2.566, 7.78, 21.183], [4.479, 3.866, 19.395], [2.756, 4.699, 18.78], [2.565, 1.057, 22.573], [7.939, 9.073, 19.315], [0.816, 7.446, 22.994], [9.433, 4.326, 13.438], [0.204, 0.858, 17.665], [1.068, 0.746, 13.57], [9.992, 8.085, 14.001], [9.403, 0.979, 19.202], [5.291, 7.031, 14.857], [4.391, 5.266, 14.368], [1.417, 4.289, 9.159], [9.91, 8.714, 16.845], [0.57, 4.399, 11.307], [1.712, 5.859, 12.527], [3.217, 8.142, 14.402], [7.843, 2.356, 15.876], [4.504, 3.294, 14.814], [4.204, 6.401, 18.915], [1.217, 9.129, 14.508]]}, "structure_after_r2SCAN": {"cell_angstrom": [10.5, 10.5, 28.0], "elements": "O Si Si O Si Si O O O O O O O O Si Si O Si O O Si O Si O O O O O O O O O Si Si Si Si O Si O O O O O O O O O Si Si Si O O Si O Si Si Si O O Si O Si O O O O O O O O Si O O O O Hf O Hf Hf O O Hf O O Hf O O O O O O O O O Hf O O O O Hf Hf O Hf Hf Hf O O Hf O Hf O O Hf Hf Hf O Hf O Hf Hf O Hf O O O O O O O O O O O O Hf O O Hf O O Hf Hf O O Na O In In In O In Na O O Na Na O O O O", "tags": "0011110101001001111010101000011110000011100111111000010001011110000010012121122121112112222211121212122112222122222112121111111221211112222112121111111111111111", "positions_angstrom": [[3.792, 8.636, 7.392], [7.759, 6.128, 5.659], [9.874, 1.236, 9.276], [5.372, 9.495, 11.738], [0.138, 8.695, 8.699], [1.358, 8.817, 11.378], [2.529, 9.743, 5.463], [3.921, 5.132, 9.564], [0.84, 8.974, 7.266], [9.657, 7.387, 8.64], [9.82, 1.981, 7.794], [0.315, 0.647, 5.774], [1.268, 8.413, 9.785], [5.934, 2.507, 5.368], [5.158, 8.145, 8.133], [5.466, 0.25, 12.759], [7.634, 3.3, 11.365], [3.247, 0.951, 8.833], [4.638, 3.474, 11.432], [5.305, 6.587, 7.751], [0.598, 2.96, 11.504], [7.894, 6.068, 7.27], [4.722, 5.048, 11.035], [7.062, 10.428, 5.323], [6.662, 3.367, 8.969], [6.581, 5.103, 5.211], [7.075, 1.338, 7.521], [5.059, 8.904, 5.085], [7.426, 7.683, 5.25], [4.985, 8.13, 9.714], [4.164, 1.127, 12.329], [6.135, 1.261, 10.16], [7.331, 4.292, 10.11], [0.003, 4.905, 5.798], [1.467, 10.311, 6.548], [2.9, 5.617, 5.592], [6.392, 8.9, 7.391], [5.436, 4.038, 5.676], [2.4, 5.994, 14.699], [2.972, 8.441, 11.645], [8.608, 1.206, 10.268], [0.161, 3.307, 5.644], [8.515, 2.015, 5.472], [6.275, 5.395, 10.639], [1.135, 10.372, 11.667], [0.46, 2.165, 10.038], [3.067, 2.163, 9.894], [7.38, 1.685, 11.165], [6.07, 1.865, 8.664], [7.073, 1.446, 5.902], [10.377, 5.223, 7.397], [4.625, 1.343, 8.1], [3.629, 8.592, 5.756], [8.668, 5.0, 9.51], [6.535, 8.962, 5.752], [9.963, 1.967, 6.174], [4.356, 5.309, 8.016], [2.111, 2.595, 12.198], [9.2, 5.596, 5.077], [3.525, 2.316, 11.467], [3.48, 10.163, 9.758], [4.171, 9.074, 10.756], [9.99, 10.143, 9.013], [1.372, 5.433, 5.124], [4.016, 4.548, 5.005], [2.956, 5.472, 7.217], [5.168, 4.098, 7.291], [2.117, 0.875, 7.621], [10.16, 2.337, 12.644], [3.246, 7.139, 5.184], [9.157, 5.873, 8.25], [5.285, 10.21, 14.253], [4.165, 7.66, 22.822], [4.119, 5.851, 12.25], [0.668, 10.474, 22.777], [5.933, 10.279, 18.496], [4.245, 9.293, 19.157], [0.667, 3.854, 21.287], [4.168, 9.106, 21.3], [7.36, 4.052, 19.208], [5.919, 5.269, 20.806], [2.62, 8.135, 18.508], [9.896, 6.185, 17.424], [7.256, 1.325, 18.68], [4.166, 3.853, 21.29], [5.093, 1.547, 17.282], [2.484, 9.186, 16.907], [5.919, 10.519, 20.816], [0.666, 5.22, 22.762], [7.664, 10.474, 22.777], [7.669, 5.221, 22.762], [2.417, 5.268, 20.806], [7.777, 6.548, 18.741], [10.121, 6.331, 14.554], [6.753, 2.872, 17.39], [7.664, 2.416, 22.818], [6.905, 1.008, 12.546], [7.664, 7.661, 22.821], [5.938, 4.663, 17.054], [5.916, 6.516, 22.392], [9.256, 8.025, 18.329], [4.165, 2.414, 22.82], [0.667, 9.108, 21.303], [0.846, 5.596, 15.841], [0.808, 10.076, 16.247], [2.417, 2.739, 21.005], [9.417, 7.993, 21.011], [7.667, 9.107, 21.301], [9.415, 10.52, 20.821], [5.876, 5.649, 18.763], [5.916, 7.993, 21.01], [2.416, 10.52, 20.818], [9.416, 6.514, 22.392], [9.415, 1.272, 22.402], [2.416, 6.516, 22.392], [0.617, 8.604, 19.135], [9.247, 4.871, 18.713], [0.667, 2.416, 22.817], [9.606, 2.307, 15.964], [5.916, 1.268, 22.399], [7.927, 8.571, 14.045], [6.322, 8.693, 15.047], [1.905, 6.455, 17.551], [6.325, 9.194, 16.939], [0.673, 4.226, 19.195], [9.999, 0.673, 14.947], [2.17, 1.168, 15.317], [9.416, 2.741, 21.007], [4.171, 10.472, 22.774], [0.371, 7.81, 12.124], [4.168, 5.22, 22.763], [0.131, 3.812, 15.33], [9.039, 3.095, 17.791], [2.535, 3.773, 16.979], [3.558, 2.348, 16.094], [9.417, 5.268, 20.805], [5.915, 2.74, 21.006], [7.665, 3.855, 21.288], [2.417, 7.994, 21.01], [4.339, 4.059, 19.213], [2.607, 4.891, 18.631], [2.416, 1.271, 22.4], [7.821, 9.301, 19.153], [0.667, 7.66, 22.821], [9.419, 4.509, 13.276], [0.043, 1.049, 17.492], [0.994, 0.851, 13.468], [9.883, 8.234, 13.909], [9.24, 1.159, 19.032], [5.208, 7.137, 14.843], [4.324, 5.374, 14.36], [1.475, 4.376, 9.128], [9.733, 8.866, 16.663], [0.581, 4.511, 11.232], [1.707, 6.004, 12.472], [3.11, 8.277, 14.582], [7.662, 2.495, 15.703], [4.362, 3.376, 14.703], [4.069, 6.596, 18.752], [1.113, 9.276, 14.408]]}, "run_times": ["melt and quench of 2 cells with the learned potential PET-MAD, 64 runs (160 atoms): 1,886 to 6,805 s each on 4 vCPUs (AMD EPYC, Intel Xeon).", "r²SCAN relaxation, 128 runs (160 atoms): 115 to 591 s each on 16 vCPUs (AMD EPYC, Intel Xeon).", "HSE06 single point, 4 runs (160 atoms): 429 to 851 s each on 16 vCPUs (AMD EPYC, Intel Xeon)."]}